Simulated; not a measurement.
{"formula": "YSc2", "space_group": "C2/m", "property": "surface energy and work function", "of": {"face": "(2 0 -1)", "termination": "Y, with 2 Sc at 0.20 Å beneath it as cut"}, "method": {"name": "r²SCAN on a slab", "program": "dft", "known_error": "In our r²SCAN tests on four faces of Fe and Ni, work functions were 0.25 to 1.0 eV too low, and Fe's mean surface energy matched measurement; other magnets' are untested."}, "notes": ["The slab was started in the crystal's magnetic order, and no other was tried at the face.", "The surface stress is rough: in our test on one face of a metal, it went from 0.8 to 1.9 N/m with the mesh and the thickness.", "The cut breaks 19.7 Y–Sc (3.32 to 3.34 Å) and 9.9 Sc–Sc (3.48 to 3.63 Å) bonds per nm², for the two new faces together.", "The slab is bare and stoichiometric. A learned potential (PET-OMat) chose its cut and starting positions, from which r²SCAN relaxed it. A reconstruction may have been missed, and no other thickness was tried.", "The remaining notes are on the crystal's structure and ground state.", "r²SCAN can give a metal moments that are too large, or that the real one lacks, and can choose the wrong order."], "values": {"surface_energy_J_per_m2": 1.15, "work_function_eV": 3.62, "tensile_surface_stress_averaged_over_directions_N_per_m": 0.5, "outer_atoms_move_out_from_slab_middle_A": {"Y": 0.05}}, "structure": {"cell": {"a": 12.384, "b": 3.439, "c": 8.072, "beta": 104.71}, "sites": [["Y", "4i", 0.1854, 0, 0.143], ["Sc", "4i", 0.1338, 0, 0.5276], ["Sc", "4i", 0.4688, 0, 0.2076]], "relaxed_in": "r²SCAN", "starting_structure": "a calculated one from the Alexandria database", "slab": {"atoms": 24, "thickness_A": 10.9, "surface_cell": {"a": 3.44, "b": 17.68, "gamma": 90.0}}}, "ground_state": {"method": "r²SCAN", "program": "dft", "energy_above_hull_meV_per_atom": 38, "magnetic_order": "antiferromagnetic"}, "notes_on_the_results": {"notes": ["Another cut of this face gives 1.18 J/m²."]}, "run_times": {"this_property": ["The learned potential PET-OMat, first guess at the structure, which DFT may not use (12 atoms): 9 s on 4 vCPUs (AMD EPYC).", "The learned potential PET-OMat, screening and relaxations of candidate slabs, 3 runs (at most 96 atoms): from 21 s (1 face) to 4.0 min (14 faces) on 16 vCPUs (AMD EPYC), summing to 4.9 min.", "r²SCAN relaxation in a fixed cell, 4 runs (spin-polarised, cell with vacuum): from 73 s (12 atoms, 55 k-points, 5 steps) to 4.2 min (24 atoms, 33 k-points, 7 steps) on 16 vCPUs, summing to 9.2 min.", "r²SCAN single point, 7 runs (spin-polarised): from 35 s (12 atoms, 672 k-points) to 6.7 min (24 atoms, 64 k-points, cell with vacuum) on 16 vCPUs, summing to 19 min.", "Together these used 9.0 vCPU-hours.", "These runs were for 4 cuts of its faces together."]}}